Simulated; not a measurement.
{"formula": "KAlO2", "space_group": "Fd-3m", "property": "elastic stiffness", "method": {"name": "r²SCAN, from the stresses under strains of about 1% with the atoms relaxed, at 0 K", "program": "dft", "known_error": "In our tests of r²SCAN on semiconductors and insulators without moments, the bulk modulus was typically 6% from the measured one (167 crystals), and the shear modulus 4%, mostly too high (57)."}, "notes": ["The constants are the independent ones, in Voigt's notation.", "The first three moduli are a polycrystal's, as Hill's means of Reuss's and Voigt's bounds, and they give the sound speeds and the Debye temperature. The hydrostatic bulk modulus is a single crystal's, in the limit of zero pressure. The minimum conductivity is Cahill's estimate of what vibrations alone would carry in the same solid fully disordered, at high temperature, and isn't the crystal's.", "An elastically stable crystal can still have unstable vibrations.", "The remaining notes are on the crystal's structure and ground state.", "A real form can lie above another if it is made at high pressure or temperature. DFT can also misrank two forms, as r²SCAN puts rutile above anatase, and hcp Co above bcc.", "The gap in r²SCAN is typically 20 to 30% too narrow, by our tests."], "caution": "Some of these results are doubtful; see the notes after them.", "structure": {"origin_choice": 2, "cell": {"a": 7.981}, "sites": [["K", "8a", 0.125, 0.125, 0.125], ["Al", "8b", 0.375, 0.375, 0.375], ["O", "16d", 0.5, 0.5, 0.5]], "relaxed_in": "r²SCAN", "starting_structure": "a calculated one from the Materials Project"}, "values": {"bulk_modulus_GPa": 99.5, "shear_modulus_GPa": 41.0, "young_modulus_GPa": 108, "poisson_ratio": 0.32, "elastically_stable": true, "elastic_constants_GPa": {"C11": 120, "C12": 89.2, "C44": 76.8}, "density_g_per_cm3": 2.56, "hydrostatic_bulk_modulus_GPa": 99.5, "bulk_modulus_bounds_GPa": [99.5, 99.5], "shear_modulus_bounds_GPa": [29.8, 52.3], "universal_anisotropy_index": 3.8, "bulk_over_shear_modulus": 2.43, "young_moduli_along_x_y_z_GPa": [44.2, 44.2, 44.2], "linear_compressibilities_along_x_y_z_per_TPa": [3.35, 3.35, 3.35], "longitudinal_sound_speed_km_per_s": 7.76, "transverse_sound_speed_km_per_s": 4.0, "mean_sound_speed_km_per_s": 4.48, "debye_temperature_K": 531, "minimum_lattice_thermal_conductivity_W_per_m_K": 1.4}, "ground_state": {"method": "r²SCAN", "program": "dft", "energy_above_hull_meV_per_atom": 80, "magnetic_order": "none"}, "notes_on_the_results": {"notes": ["The crystal is so anisotropic that its polycrystal's shear modulus, and what follows from that, is only a rough guide.", "The remaining notes are on the crystal's structure and ground state.", "The crystal lies 80 meV per atom above another structure of this formula, a measured one (COD 2105200) in space group Pbca."]}, "run_times": {"this_property": ["r²SCAN relaxation in a fixed cell for the elastic constants, 2 runs (8 atoms, 5×5×5 k-mesh, 4 steps): 8 s each on 4 vCPUs."]}}